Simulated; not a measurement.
{"material": "amorphous SiO₂/largely crystalline HfO₂ with an oxide layer of 50% Ge and 50% Lu, at 10.9×10¹⁴ cations/cm²", "family": "thinner and thicker dipole layers between amorphous silica and largely crystalline hafnia", "design": {"dopant": "Ge", "codopant": "Lu", "share": 50, "cations": 12}, "added_cations_1e14_per_cm2": {"Ge": 5.44, "Lu": 5.44}, "method": "Learned potentials made this structure. NEP89 quenched the two films, and PET-MAD relaxed them, and then, with every mass set to 25 u, melted the middle of the stack at 5000 K, held it at 3200 K for 4.5 ps, cooled it to 1400 K in 9 ps and then to 100 K, and relaxed it. r²SCAN at 500 eV (PAW, Γ point, dipole correction) then relaxed it for up to 12 steps, towards 0.12 eV/Å. Atoms tagged 0 stayed where the potentials put them, and those tagged 2 moved as one body. The undoped stacks' and crystalline oxides' values were calculated beforehand in the DFT code, with the same PAW files. A threshold shift is the vacuum step of a blank, which is the same stack with a layer of HfO₂, less this stack's. The blank's layer has as many cations as this one. What HSE06 adds to the blank is taken from a blank with eight. No cell was tested for whether bonds still join the silica to the hafnia.", "check_against_measurements": "At this dose the method failed its check. With La, Al and Y, mean shifts from the blank were 0.37 V off, where predicting no shift gives 0.29, though the three came out in the measured order. From the stack with no layer, which wasn't the check's zero, they were 0.20 V off. The measured values were interpolated or scaled from other doses, and the other elements and quantities are unchecked at this one. No measured shift was compared for Ge. No measured shift was compared for Lu.", "limits": "There is no silicon channel, gate metal or fixed charge, and the layer was put at the interface by hand. The potentials have no explicit long-range electrostatics. PET-MAD's energies favour large dipoles more than r²SCAN's do, so it probably exaggerates differences between layers. The slab's free faces can set its gap. The melt's height is fixed by an assumed volume for each oxide, which the added thickness mostly repeats.", "note": "This is one small glass. Its step scatters from glass to glass by 0.6 to 1.2 V, depending on the layer, so only the mean of many is a prediction. A state's shares are as the DFT code divides it among the atoms, and another division would give other shares.", "zero_of_the_shifts": "The blank only adds HfO₂ to HfO₂, which should shift nothing, yet its vacuum step lies 0.41 ± 0.05 V from that of the stack with no layer, for an unknown cause. So the zero of these shifts is unsure by about that much, and those from the blank were mostly more negative than the measured ones. This layer's mean shift is negative from the blank and positive from the stack with no layer, so the calculation doesn't show which way it moves a threshold.", "threshold_shift_of_all_cells_V": {"mean": -0.181, "standard_error": 0.082, "cells": 127, "mean_from_the_stack_with_no_layer": 0.219}, "r2SCAN": {"vacuum_step_hafnia_less_silica_eV": -1.911, "slab_gap_eV": 3.925, "highest_filled_state_shares": {"O": 0.9, "Si": 0.02, "Hf": 0.0, "Lu": 0.07, "Ge": 0.01}, "lowest_empty_state_shares": {"O": 0.53, "Si": 0.01, "Hf": 0.3, "Lu": 0.06, "Ge": 0.1}, "threshold_shift_V": 0.361, "largest_force_left_eV_per_angstrom": 0.065, "dopants": {"Ge": {"effective_coordination_number": 4.13, "oxygen_bond_angstrom": 1.769, "share_of_its_oxygens_on_Si": 0.29, "share_of_its_oxygens_on_Hf": 0.43}, "Lu": {"effective_coordination_number": 5.59, "oxygen_bond_angstrom": 2.237, "share_of_its_oxygens_on_Si": 0.26, "share_of_its_oxygens_on_Hf": 0.67}}, "Si_O_Si_bridges": 41, "oxygens_on_one_Si": 14, "O_O_bonds": 0}, "structure_from_the_learned_potentials": {"cell_angstrom": [10.5, 10.5, 31.0], "elements": "O Si Si O O O Si O O O O Si O Si Si O Si Si O O O Si Si O O O O O O O O O Si O O O Si Si O O O Si O O O O Si O Si O Si O O O O Si O O Si Si O O Si Si O O Si O Si O O O Hf O O Hf O O Hf O O O Hf Hf Hf O O Hf O O Hf O O Hf O O O Hf O O O O O O Hf Hf O O O O O O O O O O O Hf Hf O O O O O O Hf Hf O O Hf O O Hf Hf Hf O O O O Hf O Hf Hf Hf Lu O O Ge Ge O Lu O O O O O O O Lu Lu O O Lu Ge O O Ge O O Ge Ge O O Lu O O O", "tags": "110111100111101011111011101101111001010000000011000001100111110010010000122122112221122122111222111111122111211212221221112122122211222221111221111111111111111111111111111111111", "positions_angstrom": [[1.606, 2.556, 9.757], [0.951, 7.462, 9.285], [0.545, 3.571, 9.088], [0.5, 1.552, 11.848], [10.121, 4.292, 10.264], [9.362, 0.401, 13.518], [3.174, 3.486, 13.598], [4.433, 6.752, 5.501], [5.133, 9.379, 5.997], [9.907, 6.846, 9.252], [4.856, 5.484, 9.746], [8.695, 4.532, 11.075], [10.269, 5.312, 14.042], [8.955, 9.348, 7.138], [3.956, 10.127, 11.798], [5.259, 4.156, 5.557], [1.288, 5.981, 14.171], [9.098, 7.896, 16.522], [3.231, 8.669, 11.753], [7.423, 1.08, 9.783], [8.814, 3.486, 12.355], [8.358, 6.497, 8.391], [1.675, 8.348, 12.061], [8.936, 1.037, 15.995], [2.578, 3.196, 12.112], [4.256, 7.725, 7.938], [8.505, 6.001, 11.766], [0.938, 9.618, 12.735], [6.817, 6.023, 8.315], [4.505, 10.25, 13.318], [9.495, 6.415, 17.108], [4.264, 7.649, 14.691], [6.189, 10.472, 9.573], [9.848, 2.943, 8.114], [9.446, 10.3, 8.352], [2.981, 2.4, 14.723], [4.066, 5.213, 5.935], [1.928, 2.018, 11.255], [5.896, 3.523, 7.967], [5.955, 1.586, 6.042], [10.474, 4.151, 5.824], [6.244, 3.152, 6.422], [1.408, 8.662, 8.175], [2.59, 8.597, 5.934], [10.284, 9.016, 6.212], [8.441, 7.936, 7.712], [10.108, 0.935, 14.842], [9.407, 10.136, 11.013], [6.064, 0.06, 6.656], [7.864, 3.404, 6.235], [1.165, 8.214, 6.642], [2.559, 4.74, 5.488], [1.379, 4.453, 7.991], [7.291, 9.239, 9.612], [2.916, 0.754, 11.308], [1.242, 4.994, 6.439], [0.971, 6.608, 6.47], [2.36, 6.545, 9.363], [10.306, 0.152, 12.225], [8.53, 10.344, 9.698], [5.158, 10.258, 10.753], [7.351, 4.3, 10.112], [9.262, 3.897, 6.899], [3.867, 6.323, 8.728], [0.89, 8.178, 10.705], [5.434, 0.229, 8.155], [4.122, 8.143, 6.34], [1.471, 7.096, 13.034], [6.134, 4.733, 9.029], [9.126, 5.378, 7.541], [7.634, 10.082, 6.498], [3.843, 5.244, 7.534], [3.26, 7.165, 19.319], [5.55, 7.719, 23.696], [5.548, 10.442, 23.502], [9.214, 0.041, 17.996], [9.049, 7.718, 23.694], [7.301, 5.232, 25.457], [0.185, 7.596, 19.921], [7.947, 3.758, 20.843], [9.052, 10.442, 23.503], [0.299, 2.792, 25.507], [9.049, 3.94, 25.084], [9.005, 5.224, 21.414], [7.268, 2.635, 19.439], [3.798, 5.233, 25.457], [9.047, 2.468, 23.694], [5.734, 7.705, 21.312], [3.798, 8.041, 25.509], [7.299, 2.791, 25.512], [8.917, 0.038, 21.326], [0.374, 0.698, 21.716], [0.184, 3.95, 21.139], [9.051, 9.189, 25.086], [0.3, 8.041, 25.509], [0.3, 10.483, 25.46], [1.458, 7.759, 18.221], [1.9, 5.01, 21.399], [1.447, 5.922, 19.683], [8.306, 3.557, 15.108], [7.302, 6.527, 21.882], [7.307, 1.207, 21.839], [0.235, 6.562, 21.834], [0.298, 5.233, 25.457], [2.05, 3.939, 25.084], [7.809, 6.825, 13.466], [9.606, 9.32, 19.814], [9.009, 1.353, 19.781], [7.299, 10.482, 25.46], [3.712, 2.275, 17.826], [0.374, 0.999, 17.934], [9.051, 5.192, 23.5], [3.752, 1.127, 21.946], [2.05, 10.441, 23.502], [5.55, 5.193, 23.501], [5.55, 2.468, 23.697], [1.474, 6.679, 15.629], [5.55, 3.939, 25.084], [7.299, 6.604, 23.984], [5.417, 2.114, 20.032], [2.363, 0.75, 19.718], [6.966, 9.31, 21.069], [2.05, 2.467, 23.694], [9.043, 6.302, 19.702], [3.8, 2.792, 25.51], [3.799, 1.352, 23.985], [4.22, 3.733, 19.066], [7.3, 8.04, 25.511], [2.048, 5.192, 23.501], [2.05, 9.188, 25.085], [2.957, 10.469, 17.036], [4.969, 10.249, 19.116], [0.298, 6.603, 23.983], [5.55, 9.189, 25.086], [0.298, 1.353, 23.984], [2.049, 7.719, 23.693], [3.799, 10.483, 25.46], [8.744, 7.738, 14.96], [6.104, 4.348, 18.91], [2.331, 10.207, 21.463], [7.373, 1.173, 17.806], [7.298, 1.353, 23.986], [3.799, 6.604, 23.983], [5.492, 0.379, 21.232], [1.82, 8.827, 16.324], [6.296, 6.824, 16.831], [1.156, 3.514, 17.788], [5.367, 9.005, 14.222], [7.763, 2.442, 16.434], [2.785, 3.521, 20.458], [1.094, 5.571, 17.498], [6.089, 2.819, 15.91], [5.371, 7.427, 19.42], [8.258, 3.568, 17.777], [3.69, 6.376, 21.36], [5.909, 9.652, 15.708], [0.95, 0.212, 15.302], [3.442, 5.439, 18.333], [7.631, 5.668, 18.117], [5.938, 8.921, 17.64], [3.85, 7.836, 17.285], [6.53, 8.248, 13.141], [0.741, 2.352, 19.606], [3.621, 0.636, 18.479], [4.464, 4.999, 15.883], [8.037, 8.647, 17.573], [5.675, 4.171, 14.848], [4.257, 9.168, 21.473], [6.729, 5.464, 14.287], [4.676, 6.704, 16.151], [9.547, 3.703, 13.93], [0.161, 2.484, 14.568], [2.373, 4.838, 14.026], [1.907, 1.916, 16.397], [4.778, 3.768, 13.411], [10.226, 9.038, 16.771], [1.887, 8.464, 20.614]]}, "structure_after_r2SCAN": {"cell_angstrom": [10.5, 10.5, 31.0], "elements": "O Si Si O O O Si O O O O Si O Si Si O Si Si O O O Si Si O O O O O O O O O Si O O O Si Si O O O Si O O O O Si O Si O Si O O O O Si O O Si Si O O Si Si O O Si O Si O O O Hf O O Hf O O Hf O O O Hf Hf Hf O O Hf O O Hf O O Hf O O O Hf O O O O O O Hf Hf O O O O O O O O O O O Hf Hf O O O O O O Hf Hf O O Hf O O Hf Hf Hf O O O O Hf O Hf Hf Hf Lu O O Ge Ge O Lu O O O O O O O Lu Lu O O Lu Ge O O Ge O O Ge Ge O O Lu O O O", "tags": "110111100111101011111011101101111001010000000011000001100111110010010000122122112221122122111222111111122111211212221221112122122211222221111221111111111111111111111111111111111", "positions_angstrom": [[1.613, 2.589, 9.768], [0.951, 7.48, 9.296], [0.545, 3.571, 9.088], [0.488, 1.678, 11.892], [10.102, 4.294, 10.273], [9.311, 0.546, 13.535], [3.104, 3.643, 13.628], [4.433, 6.752, 5.501], [5.133, 9.379, 5.997], [9.916, 6.847, 9.255], [4.858, 5.491, 9.744], [8.681, 4.598, 11.089], [10.194, 5.513, 14.067], [8.955, 9.348, 7.138], [3.939, 10.228, 11.786], [5.259, 4.156, 5.557], [1.223, 6.154, 14.195], [8.964, 8.16, 16.547], [3.199, 8.78, 11.776], [7.412, 1.124, 9.734], [8.772, 3.593, 12.408], [8.358, 6.497, 8.391], [1.638, 8.47, 12.056], [8.822, 1.277, 16.008], [2.567, 3.29, 12.135], [4.256, 7.725, 7.938], [8.452, 6.075, 11.767], [0.885, 9.729, 12.736], [6.817, 6.023, 8.315], [4.487, 10.419, 13.292], [9.374, 6.7, 17.176], [4.196, 7.852, 14.677], [6.189, 10.502, 9.571], [9.848, 2.943, 8.114], [9.446, 10.3, 8.352], [2.896, 2.592, 14.783], [4.066, 5.213, 5.935], [1.92, 2.109, 11.284], [5.896, 3.523, 7.967], [5.955, 1.586, 6.042], [10.474, 4.151, 5.824], [6.244, 3.152, 6.422], [1.408, 8.662, 8.175], [2.59, 8.597, 5.934], [10.284, 9.016, 6.212], [8.441, 7.936, 7.712], [10.005, 1.13, 14.868], [9.401, 10.272, 11.017], [6.064, 0.06, 6.656], [7.864, 3.404, 6.235], [1.165, 8.214, 6.642], [2.559, 4.74, 5.488], [1.379, 4.453, 7.991], [7.298, 9.275, 9.639], [2.897, 0.843, 11.295], [1.242, 4.994, 6.439], [0.971, 6.608, 6.47], [2.36, 6.557, 9.37], [10.27, 0.29, 12.252], [8.526, 10.396, 9.691], [5.144, 10.315, 10.74], [7.345, 4.322, 10.122], [9.262, 3.897, 6.899], [3.867, 6.323, 8.728], [0.879, 8.252, 10.692], [5.434, 0.229, 8.155], [4.122, 8.143, 6.34], [1.413, 7.242, 13.046], [6.134, 4.733, 9.029], [9.126, 5.378, 7.541], [7.634, 10.082, 6.498], [3.843, 5.244, 7.534], [3.108, 7.471, 19.347], [5.384, 8.078, 23.753], [5.383, 10.802, 23.56], [9.07, 0.313, 18.044], [8.884, 8.078, 23.752], [7.136, 5.592, 25.515], [0.04, 7.924, 19.958], [7.783, 4.098, 20.899], [8.886, 10.801, 23.56], [0.133, 3.151, 25.565], [8.884, 4.299, 25.142], [8.84, 5.566, 21.469], [7.118, 2.958, 19.498], [3.633, 5.593, 25.515], [8.882, 2.828, 23.752], [5.568, 8.038, 21.356], [3.633, 8.401, 25.567], [7.134, 3.15, 25.57], [8.746, 0.377, 21.374], [0.213, 1.029, 21.772], [0.024, 4.291, 21.201], [8.885, 9.548, 25.143], [0.134, 8.4, 25.566], [0.135, 10.843, 25.517], [1.327, 8.045, 18.253], [1.741, 5.34, 21.451], [1.285, 6.24, 19.741], [8.298, 3.858, 15.226], [7.142, 6.875, 21.948], [7.141, 1.55, 21.892], [0.071, 6.919, 21.887], [0.133, 5.593, 25.515], [1.885, 4.298, 25.141], [7.762, 6.978, 13.466], [9.426, 9.632, 19.874], [8.86, 1.676, 19.842], [7.134, 10.841, 25.517], [3.567, 2.57, 17.868], [0.215, 1.283, 17.99], [8.886, 5.552, 23.557], [3.594, 1.466, 22.005], [1.885, 10.801, 23.56], [5.385, 5.552, 23.559], [5.385, 2.827, 23.754], [1.408, 6.867, 15.649], [5.385, 4.299, 25.142], [7.134, 6.963, 24.041], [5.261, 2.419, 20.07], [2.215, 1.082, 19.786], [6.806, 9.643, 21.137], [1.885, 2.827, 23.752], [8.89, 6.631, 19.765], [3.634, 3.151, 25.568], [3.634, 1.712, 24.043], [4.062, 4.03, 19.116], [7.135, 8.4, 25.569], [1.883, 5.552, 23.558], [1.884, 9.548, 25.142], [2.799, 10.731, 17.131], [4.817, 10.547, 19.176], [0.133, 6.962, 24.04], [5.385, 9.549, 25.143], [0.133, 1.712, 24.042], [1.884, 8.079, 23.75], [3.634, 10.842, 25.518], [8.635, 7.934, 14.986], [5.944, 4.655, 18.96], [2.174, 10.535, 21.525], [7.267, 1.459, 17.854], [7.133, 1.713, 24.043], [3.634, 6.963, 24.041], [5.329, 0.71, 21.292], [1.705, 9.08, 16.35], [6.162, 7.094, 16.885], [1.018, 3.791, 17.848], [5.325, 9.183, 14.218], [7.684, 2.721, 16.489], [2.636, 3.859, 20.518], [0.948, 5.839, 17.545], [6.022, 3.071, 15.94], [5.215, 7.758, 19.468], [8.125, 3.869, 17.848], [3.522, 6.718, 21.406], [5.818, 9.859, 15.706], [0.858, 0.43, 15.336], [3.28, 5.734, 18.387], [7.489, 5.973, 18.176], [5.786, 9.212, 17.666], [3.721, 8.105, 17.283], [6.492, 8.405, 13.151], [0.56, 2.647, 19.674], [3.472, 0.941, 18.548], [4.358, 5.244, 15.929], [7.894, 8.918, 17.583], [5.566, 4.414, 14.895], [4.089, 9.501, 21.542], [6.65, 5.674, 14.319], [4.558, 6.959, 16.171], [9.472, 3.904, 13.975], [0.074, 2.671, 14.59], [2.278, 4.99, 14.01], [1.764, 2.173, 16.448], [4.702, 3.958, 13.46], [10.096, 9.299, 16.802], [1.724, 8.807, 20.652]]}, "run_times": ["melt and quench of 2 cells with the learned potential PET-MAD, 64 runs (177 atoms): 4,263 to 6,006 s each on 4 vCPUs (AMD EPYC).", "r²SCAN relaxation, 127 runs (177 atoms): 154 to 1,325 s each on 16 vCPUs (AMD EPYC, Intel Xeon).", "HSE06 single point, 4 runs (177 atoms): 616 to 988 s each on 16 vCPUs (AMD EPYC, Intel Xeon).", "r²SCAN relaxation (177 atoms): 655 s on 16 vCPUs (Intel Xeon)."]}